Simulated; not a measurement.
{"formula": "PaHCl6", "space_group": "P-1", "property": "Bader charges", "method": {"name": "r²SCAN+rVV10, with Bader's analysis of the density", "program": "our DFT code", "known_error": "In our tests on over 100 crystals, our DFT code's and VASP's mean charges of an element differed by 0.01 e in the median, and by about 0.3 e at most, in perchlorates, where our DFT code's match a calculation with all the electrons."}, "notes": ["A Bader charge is not an oxidation state: in a salt it's usually smaller, and in an alloy it also counts how the atoms share the space.", "Our own script averages the atoms' charges, and gives any maximum of the density on a bond between two like atoms of a non-metal or metalloid to those atoms.", "The values leave out spin–orbit coupling.", "The remaining notes are on the crystal's structure and ground state.", "Few compounds of Pa have been made, so a missing competing phase is likelier than usual.", "Where empty 5f levels set the gap, that in r²SCAN+rVV10 can be far narrower than a hybrid functional's, and we haven't tested it against measurement.", "With spin–orbit coupling a gap in r²SCAN+rVV10 is usually too narrow, so it needn't be nearer the real one than the gap without."], "values": {"mean_charges_e": {"Pa": 2.66, "H": 0.43, "Cl": -0.51}, "mean_basin_volumes_Å3": {"Pa": 17.8, "H": 2.6, "Cl": 31.5}}, "structure": {"cell": {"a": 6.501, "b": 6.933, "c": 6.396, "alpha": 63.89, "beta": 59.55, "gamma": 61.17}, "sites": [["Pa", "1a", 0, 0, 0], ["H", "1c", 0, 0.5, 0], ["Cl", "2i", 0.0933, 0.7564, 0.389], ["Cl", "2i", 0.2217, 0.2822, 0.9241], ["Cl", "2i", 0.4129, 0.7584, 0.7505]], "relaxed_in": "r²SCAN+rVV10", "starting_structure": "a calculated one from the Alexandria database"}, "ground_state": {"method": "r²SCAN+rVV10", "program": "our DFT code", "energy_above_hull_meV_per_atom": 29, "magnetic_order": "none"}, "run_times": {"this_property": ["Our DFT code, r²SCAN+rVV10 single point with Bader charges (8 atoms, 210 k-points): 25 s on 16 vCPUs (Intel Xeon)."]}}